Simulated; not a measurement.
{"property": "core-level binding energies and their shifts (XPS)", "surface": "bare Ru(0001)", "species": "What this step leaves on the surface.", "step": "Further dissociation, on bare Ru(0001): first MoCl₅ dissociates at its bond to Cl; and in this step the fragment gives Cl to the face", "equation": "MoCl₄* → MoCl₃* + Cl*", "notation": "A star marks what is bound to the surface.", "molecules": ["MoCl₅, molybdenum pentachloride"], "structure_from": "r²SCAN+rVV10 in our DFT code relaxed it, after a search with a learned potential. In that functional the step's energy is -0.06 eV, where a negative one is downhill. That doesn't show that the step occurs, and the product may have lower forms.", "series": ["Core levels after a step on several surfaces: first MoCl₅ dissociates at its bond to Cl; and in this step the fragment gives Cl to the face, changing the surface", "Core levels after a step on bare Ru(0001): first MCl₅ dissociates at its bond to Cl; and in this step the fragment gives Cl to the face, changing the central atom M", "Core levels after a step on bare Ru(0001): first a precursor of Mo dissociates at its bond to Cl; and in this step the fragment gives Cl to the face, changing the rest of the precursor", "Core levels after a step on bare Ru(0001): MoCl₅ loses one Cl after another, the first as it arrives from the gas, changing the number of ligands already lost"], "slab": "The slab was cut from the bulk crystal, with 4 atomic layers. The lowest 2 are held at the bulk's places. Here its cell has 64 Ru, Mo and 5 Cl in all, on 1.01 nm², which makes 0.99 of the added species per nm².", "definition": "A binding energy is the energy that takes one electron out of that atom's core shell, with the other electrons relaxed and the nuclei held, as in the main line of an X-ray photoelectron spectrum (XPS). It counts from the Fermi level. For a shift from a gas, the clean face's work function is added. A shift is this line less the other, so that a positive one is a higher binding energy. Its initial-state part is the change in the depth of the shell's Kohn–Sham level without a hole, and its final-state part is the rest, which is negative where the hole is better screened. Satellites, multiplets and vibrations are left out.", "method": "Plane-wave PAW DFT in VASP 6.6.1, in r²SCAN, RPBE and PBEsol, all on that one structure, with a cutoff of 450 eV, real-space projectors, Gaussian smearing of 0.15 eV, a shifted 3×3 mesh, and the Coulomb kernel cut off across the vacuum. The PAW files are Ru, Mo_sv and Cl_GW. Each energy is the difference of two self-consistent total energies, with and without the hole (ΔSCF). The hole is spherical and has no spin, and the rest of the core is frozen. The runs have no spin. The electron goes to the Fermi level. Our own classical correction, for a charge and its mirror image with the calculated dipole, takes out the repulsion of the hole's periodic images. Charges are Bader's, from critic2, and count the hole's own. They're only a rough guide to a shift, since a hole makes its atom's basin swell, and the border between two atoms of one element moves easily. So a species' gain of Bader electrons overstates what the hole draws from the slab, most of all where its atom is bonded to the surface. A bond here is a distance within about 0.4 Å of the sum of two covalent radii.", "scale": "The calculation gives only differences, so each functional is made to match one measured line of each element, which no shift depends on: Mo 3d5/2 at 227.9 eV from the Fermi level in molybdenum (as given by the X-Ray Data Booklet); Cl 2p3/2 at 207.39 eV in HCl gas (as given by Beach, 1985); Ru 3d5/2 at 280 eV from the Fermi level in ruthenium (as given by the X-Ray Data Booklet).", "known_errors": "Our lab check was on faces of metals, clean and with atoms or small molecules. r²SCAN missed 19 measured shifts of the substrate's own top atoms by 0.07 eV on average, or 20% of their mean size (RPBE by 0.06 eV and PBEsol by 0.06 eV), and by 0.1 at most, and had the right sign in 15 of the 15 of 0.2 eV or more. It missed 34 binding energies by 0.20 eV on average, or 0.05% (RPBE by 0.26 eV and PBEsol by 0.27 eV), and by 0.7 at most. In a change of those from one species or surface to another it missed by 0.29 eV, or 23% of the changes' mean size. That met our own marks. It had no case like this one, with such a species on this sort of substrate, so these values' errors may be larger. A transition metal's own line in a compound is less sure: r²SCAN missed 6 measured shifts of Ti, Cr, Fe and Co between gases by 0.45 eV on average, or 18% (HSE06 by 0.30 eV). The scale of Mo is set in a metallic crystal, and carries over to other materials less well. On such scales r²SCAN's binding energies of gases were off from measurements by -0.1 to +0.1 eV for Sn, -1.2 to -0.3 eV for Ti, -1.1 to -0.3 eV for Cr, +0.3 to +0.4 eV for Fe and +0.2 to +0.9 eV for Co (at most 0.3%), and no other element was tested. A distance between such a line and another element's has that error too, and shifts between like compounds should be surer. On the molecules by which we chose the PAW files, r²SCAN's shifts differed on average from those of all-electron PySCF, whose whole core relaxes, by 0.17 eV for Mo (3%; 4 molecules; 0.04 eV in the final-state part alone), 0.09 eV for Cl (3%; 7 molecules; 0.03 eV in the final-state part alone) and 0.34 eV for Ru (5%; 3 molecules; 0.07 eV in the final-state part alone). In tests on Al, Cu or Ru, a line moved by 0.02 eV on average and 0.07 at most with the holes twice as far apart, at the same coverage (6 holes, in PBEsol); by 0.01 eV on average and 0.02 at most with a finer k-mesh (6 holes, in PBEsol); by 0.04 eV on average and 0.14 at most with a cutoff of 600 eV and exact projectors (6 holes, in r²SCAN). At the top of a tall species the holes' distance moved one by 0.11 eV. No thicker slab of a metal was tested. No shift of a surface species from a free molecule was checked against measurements, and such a one also has the error of the face's vacuum level. The lines are for this coverage, and include the field of the species in the other cells. In three PBEsol tests outside metals, a quarter of the coverage moved a line by 0.14 to 0.37 eV, or 14 to 27% of the species' change to the vacuum level. A line also depends on its structure: bonds 0.02 Å shorter moved one molecule's Hf 4f by 0.22 eV.", "doubts_on_the_structure": ["Each line's atom is described by its bonds in the structure that was used."], "substrate": {"about": "Its own lines are of a hole in a supercell of 96 atoms of the bulk crystal, at the slab's calculated lattice. The scales' crystals have lattices of their own, so even a pure metal's line can differ a little from the one that sets its scale.", "binding_energy_eV": {"Ru 3d5/2": {"r²SCAN": 279.99, "RPBE": 280.0, "PBEsol": 279.99}}, "clean_face's_work_function_eV": {"r²SCAN": 5.05, "RPBE": 4.87, "PBEsol": 5.17}, "work_function_with_the_species_in_r²SCAN_eV": 4.83}, "lines": [{"line": "Mo 3d5/2", "atom": "Mo1", "which_is": "Mo in Cl3Mo, bonded to 3 Cl, and to 4 Ru of the surface", "atoms_like_it_with_itself": 1, "bond_lengths_ang": {"Cl": [2.35, 2.55, 2.66], "surface Ru": [2.32, 2.33, 2.91, 3.07]}, "height_over_the_clean_face's_outermost_heavy_atom_ang": 1.9, "binding_energy_eV": {"r²SCAN": 228.14, "RPBE": 228.07, "PBEsol": 228.08}, "shifts": [{"from": "free Mo(CO)6's Mo bonded to 6 C", "eV": {"r²SCAN": -1.66, "RPBE": -1.77, "PBEsol": -1.54}, "initial-state_part_in_r²SCAN_eV": 1.56, "final-state_part_in_r²SCAN_eV": -3.22}], "in_r²SCAN": {"bader_charge_without_and_with_the_hole_e": [1.08, 0.69], "species'_gain_of_bader_electrons_with_the_hole": 1.29, "correction_for_the_hole's_images_already_included_eV": 0.0}}, {"line": "Cl 2p3/2", "atom": "Cl2", "which_is": "Cl, bonded to 3 Ru of the surface", "atoms_like_it_with_itself": 2, "bond_lengths_ang": {"surface Ru": [2.46, 2.49, 2.51]}, "height_over_the_clean_face's_outermost_heavy_atom_ang": 1.9, "binding_energy_eV": {"r²SCAN": 198.79, "RPBE": 198.87, "PBEsol": 198.93}, "shifts": [{"from": "free HCl's Cl bonded to H", "eV": {"r²SCAN": -3.55, "RPBE": -3.66, "PBEsol": -3.29}, "initial-state_part_in_r²SCAN_eV": 0.94, "final-state_part_in_r²SCAN_eV": -4.49}], "in_r²SCAN": {"bader_charge_without_and_with_the_hole_e": [-0.47, -0.02], "species'_gain_of_bader_electrons_with_the_hole": 0.64, "correction_for_the_hole's_images_already_included_eV": -0.01}}, {"line": "Cl 2p3/2", "atom": "Cl3", "which_is": "Cl in Cl3Mo, bonded to Mo, and to 2 Ru of the surface", "atoms_like_it_with_itself": 1, "bond_lengths_ang": {"Mo": [2.55], "surface Ru": [2.48, 2.67]}, "height_over_the_clean_face's_outermost_heavy_atom_ang": 2.2, "binding_energy_eV": {"r²SCAN": 198.87, "RPBE": 198.92, "PBEsol": 198.97}, "shifts": [{"from": "free HCl's Cl bonded to H", "eV": {"r²SCAN": -3.47, "RPBE": -3.6, "PBEsol": -3.25}, "initial-state_part_in_r²SCAN_eV": 1.01, "final-state_part_in_r²SCAN_eV": -4.48}], "in_r²SCAN": {"bader_charge_without_and_with_the_hole_e": [-0.54, -0.06], "species'_gain_of_bader_electrons_with_the_hole": 0.69, "correction_for_the_hole's_images_already_included_eV": -0.01}}, {"line": "Cl 2p3/2", "atom": "Cl4", "which_is": "Cl in Cl3Mo, bonded to Mo, and to Ru of the surface", "atoms_like_it_with_itself": 1, "bond_lengths_ang": {"Mo": [2.66], "surface Ru": [2.47]}, "height_over_the_clean_face's_outermost_heavy_atom_ang": 2.4, "binding_energy_eV": {"r²SCAN": 198.08, "RPBE": 198.14, "PBEsol": 198.2}, "shifts": [{"from": "free HCl's Cl bonded to H", "eV": {"r²SCAN": -4.26, "RPBE": -4.38, "PBEsol": -4.02}, "initial-state_part_in_r²SCAN_eV": 0.17, "final-state_part_in_r²SCAN_eV": -4.43}], "in_r²SCAN": {"bader_charge_without_and_with_the_hole_e": [-0.55, -0.04], "species'_gain_of_bader_electrons_with_the_hole": 0.7, "correction_for_the_hole's_images_already_included_eV": -0.01}}, {"line": "Cl 2p3/2", "atom": "Cl5", "which_is": "Cl in Cl3Mo, bonded to Mo, and to Ru of the surface", "atoms_like_it_with_itself": 1, "bond_lengths_ang": {"Mo": [2.35], "surface Ru": [2.53]}, "height_over_the_clean_face's_outermost_heavy_atom_ang": 2.6, "binding_energy_eV": {"r²SCAN": 198.77, "RPBE": 198.8, "PBEsol": 198.85}, "shifts": [{"from": "free HCl's Cl bonded to H", "eV": {"r²SCAN": -3.58, "RPBE": -3.72, "PBEsol": -3.37}, "initial-state_part_in_r²SCAN_eV": 0.69, "final-state_part_in_r²SCAN_eV": -4.27}], "in_r²SCAN": {"bader_charge_without_and_with_the_hole_e": [-0.53, -0.03], "species'_gain_of_bader_electrons_with_the_hole": 0.76, "correction_for_the_hole's_images_already_included_eV": -0.01}}, {"line": "Ru 3d5/2", "atom": "Ru6", "which_is": "surface Ru bonded to 9 Ru, and to Cl and Mo of the species", "atoms_like_it_with_itself": 2, "bond_lengths_ang": {"Ru": "2.58 to 2.74", "species Cl": [2.48], "species Mo": [2.91]}, "height_over_the_clean_face's_outermost_heavy_atom_ang": 0.0, "binding_energy_eV": {"r²SCAN": 279.62, "RPBE": 279.66, "PBEsol": 279.68}, "shifts": [{"from": "the substrate's own line", "eV": {"r²SCAN": -0.37, "RPBE": -0.34, "PBEsol": -0.31}, "initial-state_part_in_r²SCAN_eV": -0.31, "final-state_part_in_r²SCAN_eV": -0.06}], "in_r²SCAN": {"bader_charge_without_and_with_the_hole_e": [0.08, -0.21], "range_of_the_like_atoms'_initial-state_shifts_from_this_one_eV": [0.0, 0.08], "correction_for_the_hole's_images_already_included_eV": 0.0}}, {"line": "Ru 3d5/2", "atom": "Ru7", "which_is": "surface Ru bonded to 9 Ru, and to Cl of the species", "atoms_like_it_with_itself": 8, "bond_lengths_ang": {"Ru": "2.56 to 2.73", "species Cl": [2.51]}, "height_over_the_clean_face's_outermost_heavy_atom_ang": 0.0, "binding_energy_eV": {"r²SCAN": 279.72, "RPBE": 279.74, "PBEsol": 279.76}, "shifts": [{"from": "the substrate's own line", "eV": {"r²SCAN": -0.27, "RPBE": -0.26, "PBEsol": -0.23}, "initial-state_part_in_r²SCAN_eV": -0.23, "final-state_part_in_r²SCAN_eV": -0.04}], "in_r²SCAN": {"bader_charge_without_and_with_the_hole_e": [0.1, -0.19], "range_of_the_like_atoms'_initial-state_shifts_from_this_one_eV": [-0.02, 0.04], "correction_for_the_hole's_images_already_included_eV": 0.0}}, {"line": "Ru 3d5/2", "atom": "Ru8", "which_is": "surface Ru bonded to 9 Ru, and to Mo of the species", "atoms_like_it_with_itself": 2, "bond_lengths_ang": {"Ru": "2.58 to 2.84", "species Mo": [2.32]}, "height_over_the_clean_face's_outermost_heavy_atom_ang": 0.1, "binding_energy_eV": {"r²SCAN": 279.81, "RPBE": 279.82, "PBEsol": 279.81}, "shifts": [{"from": "the substrate's own line", "eV": {"r²SCAN": -0.18, "RPBE": -0.18, "PBEsol": -0.18}, "initial-state_part_in_r²SCAN_eV": -0.23, "final-state_part_in_r²SCAN_eV": 0.05}], "in_r²SCAN": {"bader_charge_without_and_with_the_hole_e": [-0.12, -0.41], "correction_for_the_hole's_images_already_included_eV": 0.0}}], "agreement_of_the_functionals": {"shifts_whose_sign_they_agree_on": 8, "shifts_whose_sign_they_disagree_on": 0, "their_mean_span": "0.22 eV, or 10% of the shifts' mean size"}, "clean_face's_top_atoms'_binding_energies_in_r²SCAN_eV": ["Ru bonded to 9 Ru, 0.0 Å deep: 279.65", "Ru bonded to 12 Ru, 2.0 Å deep: 280.16"], "structure": {"about": "In Å, with z along the outward normal. The atoms with lines are numbered, and the rest of the species and the slab's nearest atoms follow.", "cell_ang": [[10.788, 0.0, 0.0], [-5.394, 9.343, 0.0], [0.0, 0.0, 19.0]], "atoms": ["Mo1 0.00 0.00 0.00", "Cl2 -4.04 1.71 0.07", "Cl3 1.17 -2.24 0.35", "Cl4 -2.08 -1.56 0.52", "Cl5 -0.14 2.22 0.74", "Ru6 0.07 -2.23 -1.87", "Ru7 -4.02 0.14 -1.88", "Ru8 1.46 0.11 -1.80", "Cl 2.78 4.02 0.06", "Ru -1.37 0.10 -1.88", "Ru 4.06 4.78 -1.88", "Ru -5.35 2.44 -1.87", "Ru -2.67 -2.18 -1.80", "Ru 2.74 2.47 -1.86", "Ru 1.38 4.80 -1.86", "Ru -2.70 2.47 -1.88", "Ru 0.00 2.51 -1.78", "Ru -4.02 -1.44 -3.90", "Ru -5.38 0.90 -3.92", "Ru 0.02 -3.78 -3.93", "Ru 1.38 -1.42 -3.94", "Ru 4.04 0.11 -1.88", "Ru -2.69 0.91 -3.98", "Ru -1.33 -1.45 -3.94", "Ru 2.73 0.91 -3.96", "Ru 2.73 -2.19 -1.82", "Ru 1.39 -4.55 -1.90", "Ru 0.02 0.91 -3.91", "Ru -5.38 -2.22 -1.87"]}, "run_times": ["the ground state of a slab in VASP, in PBEsol and then RPBE and then r²SCAN (70 atoms): 792 s on 16 vCPUs (AMD EPYC).", "a core hole of a slab in VASP, in PBEsol and then RPBE and then r²SCAN, 8 runs (70 atoms): 732 to 1,973 s each on 16 vCPUs (AMD EPYC, Intel Xeon)."]}